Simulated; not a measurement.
{"formula": "TiOCl", "space_group": "Pmmn", "property": "relaxed structure and ground state", "method": {"name": "optB86b-vdW", "program": "VASP 6.6.1", "in_general": "The crystal is relaxed with density functional theory in VASP, a plane-wave PAW code, using optB86b-vdW, a nonlocal van der Waals functional, with spin. DFT starts from a learned potential's guess (PET-MAD or PET-OMat) where that lies near the starting structure, and from the starting structure too where the guess goes far. A few collinear magnetic orders are tried wherever a moment survives, and the relaxation keeps the starting symmetry unless such an order lowers it. All this is at 0 K, for perfectly ordered crystals, without zero-point energy, spin–orbit coupling or a Hubbard U. VASP gives the energies, forces and stresses, and our own optimiser moves the atoms and the cell, with the stress corrected for the finite cutoff."}, "values": {"volume_Å3_per_atom": 16.13, "density_g_per_cm3": 3.41, "formation_energy_eV_per_atom": -2.528, "band_gap_eV": 0.0, "magnetic_order": "none"}, "structure": {"origin_choice": 2, "cell": {"a": 3.233, "b": 3.996, "c": 7.492}, "sites": [["Ti", "2a", 0.25, 0.25, 0.0918], ["O", "2b", 0.25, 0.75, 0.0803], ["Cl", "2b", 0.25, 0.75, 0.6695]], "relaxed_in": "optB86b-vdW", "starting_structure": "a measured one from the Crystallography Open Database", "before_relaxation": {"space_group": "Pmmn", "origin_choice": 2, "cell": {"a": 3.361, "b": 3.786, "c": 8.045}, "sites": [["Ti", "2a", 0.25, 0.25, 0.1193], ["O", "2b", 0.25, 0.75, 0.0554], ["Cl", "2b", 0.25, 0.75, 0.668]]}}, "measured": ["Measured at an unlisted temperature: a = 3.361 Å, b = 3.786 Å and c = 8.045 Å (Zhurnal Neorganicheskoi Khimii 35, 1945, 1990; COD 1534961). The relaxed volume is 5.5% smaller. In the measured cell, the relaxed fractional coordinates put every atom within 0.23 Å of its measured place."], "notes_on_the_results": {"notes": ["Relaxed TiOCl: space group Pmmn, 6 atoms in the primitive cell, 16.13 Å³ per atom, 3.41 g/cm³", "Neighbours: Ti has 4 O (2 at 2.00 and 2 at 2.07 Å) and 2 Cl at 2.41 Å [TiO₄Cl₂ octahedron, angles 84 to 103°]. O has 4 Ti (2 at 2.00 and 2 at 2.07 Å). Cl has 2 Ti at 2.41 Å (84° apart). The shortest Ti–Ti distance is 2.92 Å.", "The strongest bonds, judged by their lengths, form layers, and the shortest contact between those is Cl–Cl at 3.61 Å.", "DFT ends in this structure both from the starting structure and from a learned potential's guess.", "Formation energy: −2.528 eV per atom, from ω-Ti (space group P6/mmm; optB86b-vdW puts this form 11 meV per atom lower than hcp Ti), O₂ molecules and Cl₂ molecules.", "Magnetism: no moments.", "This is the lowest state found from 12 collinear starts. On the structure relaxed from parallel spins, rougher runs with fewer k-points give the states these energies in meV per Ti, by the share of Ti–Ti pairs that are opposed: no moments, 0; all at 6.63 Å (0.2 μB on Ti), +1.1.", "Band gap (optB86b-vdW): none, so it is a metal. The density of states at the Fermi level, averaged over about 0.1 eV, is 0.55 per eV per atom."]}, "run_times": {"this_calculation": ["VASP, optB86b-vdW single point, 16 runs (light settings): from 27 s (6 atoms, 150 k-points) to 4.8 min (12 atoms, 64 k-points, spin-polarised) on 16 vCPUs, summing to 25 min.", "VASP, optB86b-vdW single point (24 atoms, 40 k-points, spin-polarised, light settings): 6.4 min on 32 vCPUs (Intel Xeon).", "The learned potential PET-OMat, finite-difference Hessian to precondition DFT's relaxation, 7 runs: from 10 s (12 atoms) to 19 s (6 atoms) on 4 vCPUs (Intel Xeon), summing to 94 s.", "VASP, optB86b-vdW relaxation, 7 runs: from 97 s (6 atoms, 80 k-points, 3 steps) to 19 min (12 atoms, 120 k-points, spin-polarised, 5 steps) on 16 vCPUs, summing to 60 min.", "VASP, optB86b-vdW single point with band energies (6 atoms, 448 k-points, bands at 225 k-points): 87 s on 16 vCPUs (Intel Xeon).", "Together these used 27 vCPU-hours."]}}